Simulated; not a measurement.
{"formula": "Ti2NbGe", "space_group": "P4/mmm", "property": "optical response and colour of a metal", "method": {"name": "r²SCAN", "program": "dft", "known_error": "In our tests on 21 metals, its reflectance near 633 nm missed the measured one by 4 percentage points in the median, but by 19 to 28 in copper, TiN and AuAl₂, and in an earlier test by 38 in VN."}, "notes": ["The spectrum is that of independent particles, without local fields or spin–orbit coupling. The free electrons' damping isn't calculated, but taken as 0.1 eV. The transitions between bands are smeared by 0.1 eV, and their lifetimes, which would smooth peaks and dips, are left out.", "A reflectance is a flat surface's at normal incidence, and the colour is that of its mirror reflection in daylight. They and ε are means over polarisations. The film is free-standing and has that mean ε, and the sunlight is AM1.5G. The sphere is far smaller than the wavelength, and a value for a range is a mean over photon energy.", "The lowest plasmon is taken as the first energy at which ε₁ rises through zero with an ε₂ under 2, or under 5 if that zero is sharp. The strongest peak of energy loss can lie far higher. Over 8 eV ε₁ often grazes zero, so the plasmon can be many eV wide, and another zero could have counted. Its energy hasn't been tested against measurement."], "structure": {"cell": {"a": 3.348, "c": 5.841}, "sites": [["Ti", "2g", 0, 0, 0.2582], ["Nb", "1c", 0.5, 0.5, 0], ["Ge", "1d", 0.5, 0.5, 0.5]], "relaxed_in": "r²SCAN", "starting_structure": "a calculated one from the Alexandria database"}, "values": {"unscreened_plasma_energy_of_free_electrons_eV": 4.18, "least_unscreened_plasma_energy_over_polarisations_eV": 3.59, "polarisation_of_plasmon_and_onset": "across c", "lowest_plasmon_eV": 18.82, "interband_onset_eV": null, "reflectance_percent": {"450 nm": 52, "550 nm": 57, "633 nm": 57, "650 nm": 57}, "permittivity_at_633_nm": {"ε1": 1.9, "ε2": 26}, "interband_ε2": {"0.5 eV": 53, "0.75 eV": 52, "1 eV": 36, "1.25 eV": 30, "1.5 eV": 27, "2 eV": 26, "3 eV": 17, "5 eV": 13}, "colour_CIELAB": {"L*": 80, "a*": -1, "b*": 4, "C*": 4}, "sunlight_absorbed_by_an_opaque_piece_percent": 41, "daylight_through_a_10_nm_film_percent": 19, "width_of_hyperbolic_range_eV": 0.0, "absorption_of_a_small_sphere_in_water_um2_per_um3": {"400 to 700 nm": 12, "700 to 1350 nm": 4.5}, "mean_interband_ε2_from_800_to_2500_nm": 39}, "ground_state": {"method": "r²SCAN", "program": "dft", "energy_above_hull_meV_per_atom": 93, "magnetic_order": "none"}, "notes_on_the_results": {"notes": ["The free electrons' plasma energy is 4.18 eV (4.4 across c and 3.6 along c). The plasmon is given for light polarised across c, where the crystal conducts best. That polarisation's ε₁ first rises through zero at 1.21 eV, but with an ε₂ of 29 that is too damped to count as a plasmon. The lowest zero that is sharp, or has little loss, is the plasmon at 18.82 eV.", "For light polarised across c, the ε₂ of the transitions between bands is already over 1 at 0.3 eV, the lowest energy that is looked at, so no onset is given. A clear window, in which it stays under 1 just above the plasmon, is looked for only where the plasmon lies under 5 eV.", "At 633 nm, by axis, ε is 3.5 + 28i across c and −1.2 + 22i along c.", "The absorption of a small sphere of it in water has no strong, clear peak between 0.5 and 5 eV, but rises to 41 μm² per μm³ by 5 eV. The sphere's plasmon needs ε₁ near −3.5 and a small ε₂.", "From 2.15 eV to 2.90 eV, ε₁ is negative for one polarisation and positive for another, and that is the widest of several such stretches. But to count as hyperbolic it has to be larger in size than ε₂ in both, and no such range is 0.05 eV wide. Within that stretch it comes nearest at 2.36 eV, where ε is −4.0 + 22i across c and 5.4 + 18i along c."]}, "run_times": {"this_property": ["r²SCAN single point with independent-particle optics (4 atoms, 968 k-points, 484-point k-mesh for the optics, 62 bands, k·p interpolation between the k-points): 18 s on 4 vCPUs (AMD EPYC)."]}}